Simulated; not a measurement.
{"material": "amorphous Sb₂₉Te₇₁", "family": "selector and phase-change alloys", "design": {"base": "Te", "second": "Sb", "second_percent": 29, "third": null, "third_percent": 0, "fourth": null, "fourth_percent": 0}, "nominal_atomic_percent": {"Sb": 29.0, "Te": 71.0}, "method": "One cell of this glass, which learned potentials quenched from the melt and DFT then relaxed. One cell's values scatter about the glass's. The melts were cooled under a load, which was chosen to bring six trial glasses near their measured densities. So fast a quench leaves more disorder than a real glass has, and the composition may really crystallise or unmix. VASP then calculated the cells in r²SCAN+rVV10 at one k-point, without spin. A cell counts as relaxed if no force is over 0.15 eV/Å. A learned potential proposes how the ions follow a strain or a field, and directions in which it slides are pinned. That can leave one cell's modulus a fifth too high. The moduli are Voigt's averages, an upper bound. Neighbours are counted within 0.4 Å of the sum of their covalent radii but not across four-membered rings, and their means are over the atoms. The mean bond length averages each kind of bond's median. The formation energy is from the elements' crystals and molecules, whose runs had their own cutoff and k-meshes, with no correction. The electrons' responses are plain r²SCAN's. The spectrum is of independent electrons on a finer mesh, with the empty bands raised by HSE06's shift. Tauc's line is fitted where α is 100,000 to 400,000 per cm. The index is at 1550 nm, from that spectrum alone. The index leaves out the defects' absorption, below the Tauc gap or under 0.25 eV in r²SCAN. A nearly gapless cell's index can be a fifth from the others'.", "check_against_measurements": {"summary": "Against measurements on chalcogenide films and glasses, this method's mean error, and its root-mean-square error in a change, were: density 3% low and 4% (32 cases, and 1 with no value); Young's modulus 14% low and 20% (32 cases); index 7% high and 11% (18 cases); dielectric constant κ 4% high and 24% (8 cases, and 2 with no value); Tauc gap 22% low and 29% (27 cases). Over amorphous materials of all sorts, they were 1% high and 2% for 50 bond lengths, and 1% high and 13% for 53 coordination numbers. Between like materials the Tauc gap did no better than predicting no change. There were too few cases to judge dielectric constant κ. No formation energy or thermal conductivity was compared.", "properties": {"density": {"bar": "met", "least_change_taken_as_resolved": "10%"}, "Young's modulus": {"bar": "missed, with an error in a change of 20%, against a bar of 13% and 44% for predicting no change", "least_change_taken_as_resolved": "22%"}, "refractive index": {"bar": "missed, with an error in a change of 11%, against a bar of 3.5% and 22% for predicting no change", "least_change_taken_as_resolved": "13%"}, "mean bond length": {"bar": "missed, with an error in a change of 2.7% among films, against a bar of 2% and 22% for predicting no change", "least_change_taken_as_resolved": "4%"}, "mean coordination number": {"bar": "missed, with an error in a change of 13% (15% among films), against a bar of 10% and 69% for predicting no change", "least_change_taken_as_resolved": "17%"}}, "failed": {"Tauc gap, between like materials": "an error in a change of 29%, against a bar of 9% and 24% for predicting no change"}}, "atoms_in_the_cell": {"Sb": 28, "Te": 69}, "density_g_per_cm3": 5.882, "youngs_modulus_gpa": 19.156, "mean_coordination": 2.515, "mean_bond_length_angstrom": 2.897, "formation_energy_ev_per_atom": 0.04, "refractive_index": 5.047, "bulk_modulus_gpa": 16.016, "shear_modulus_gpa": 7.364, "hse06_gap_between_levels_at_gamma_ev": 0.287, "failures": ["It gave no response to a field. Its gap in r²SCAN is under 0.25 eV, which is too narrow for a finite field."], "structure_from_the_learned_potential": {"cubic_cell_side_angstrom": 14.892, "positions_angstrom": {"Sb": [[7.229, 7.589, 13.206], [3.875, 6.555, 8.333], [0.433, 9.281, 2.105], [8.56, 7.286, 7.303], [10.901, 3.747, 11.177], [12.207, 7.25, 3.515], [8.15, 12.509, 7.225], [14.738, 1.805, 4.451], [14.388, 13.215, 13.407], [1.892, 13.202, 2.756], [8.289, 11.982, 13.941], [11.395, 12.844, 10.187], [13.088, 11.597, 4.844], [3.177, 8.282, 11.736], [4.809, 13.03, 5.705], [5.982, 2.32, 2.09], [7.725, 4.929, 1.993], [10.763, 3.937, 5.09], [11.279, 10.379, 1.018], [14.291, 10.115, 10.447], [0.306, 2.321, 13.151], [1.704, 3.336, 8.525], [3.795, 3.933, 5.356], [4.646, 14.571, 9.805], [4.164, 10.521, 9.317], [0.295, 14.523, 9.518], [0.257, 5.025, 1.864], [4.575, 4.564, 14.156]], "Te": [[9.033, 14.122, 12.191], [4.164, 13.216, 12.922], [5.095, 10.583, 0.12], [2.166, 7.045, 2.471], [11.085, 5.258, 13.856], [10.103, 10.423, 6.944], [14.53, 9.074, 5.262], [2.814, 12.997, 8.22], [7.591, 4.825, 13.885], [14.174, 6.14, 9.048], [10.727, 0.826, 13.742], [4.436, 7.724, 14.303], [8.813, 2.007, 0.63], [0.314, 8.322, 12.815], [2.253, 1.587, 10.745], [10.41, 7.721, 12.876], [4.7, 3.725, 8.153], [13.887, 1.966, 7.877], [1.822, 5.742, 6.214], [0.467, 13.322, 5.195], [8.538, 1.692, 9.716], [7.502, 12.624, 4.497], [2.274, 1.534, 6.44], [4.765, 4.958, 2.238], [13.519, 12.154, 8.339], [1.782, 8.91, 8.761], [5.822, 8.055, 10.1], [2.572, 5.676, 10.899], [4.845, 6.901, 5.418], [1.407, 12.487, 11.403], [13.213, 0.29, 11.554], [1.24, 10.406, 14.364], [13.204, 0.723, 1.969], [11.82, 14.612, 5.367], [13.743, 4.456, 4.851], [9.256, 5.956, 10.377], [1.525, 0.192, 14.593], [11.389, 3.09, 8.285], [10.277, 0.979, 3.167], [6.396, 9.422, 2.272], [7.531, 7.285, 4.67], [13.113, 2.894, 0.291], [4.678, 1.781, 14.542], [10.096, 14.636, 7.531], [9.671, 12.72, 1.323], [13.44, 5.065, 11.543], [9.747, 10.473, 9.689], [4.018, 0.026, 3.462], [2.264, 9.929, 5.806], [7.651, 3.78, 4.901], [1.85, 2.82, 2.693], [10.792, 5.024, 2.434], [6.62, 1.672, 11.728], [10.473, 9.512, 3.594], [5.586, 10.371, 6.918], [8.128, 4.552, 8.153], [3.179, 10.684, 3.248], [11.106, 6.491, 6.41], [12.415, 8.244, 9.299], [13.457, 11.968, 2.029], [1.502, 4.812, 14.125], [6.103, 0.108, 7.373], [13.228, 7.736, 0.862], [6.166, 12.325, 11.062], [8.501, 8.36, 0.752], [6.152, 13.409, 0.25], [7.818, 0.953, 4.619], [5.195, 4.165, 11.274], [12.229, 11.122, 12.375]]}}, "structure_relaxed_by_dft": {"cubic_cell_side_angstrom": 15.107, "positions_angstrom": {"Sb": [[7.797, 7.695, 13.54], [3.668, 6.756, 8.336], [0.538, 9.347, 2.216], [8.436, 7.567, 7.657], [11.123, 3.855, 11.559], [12.414, 7.253, 3.782], [7.986, 12.818, 7.299], [14.888, 1.701, 4.315], [14.633, 13.596, 13.574], [1.782, 13.328, 2.704], [8.785, 11.937, 13.898], [11.538, 13.258, 10.388], [13.267, 11.779, 4.985], [2.876, 8.298, 11.893], [4.822, 13.502, 5.537], [5.969, 2.655, 2.151], [8.106, 4.619, 1.589], [10.285, 4.071, 6.178], [11.431, 10.387, 1.226], [14.447, 10.44, 10.618], [0.304, 2.477, 13.411], [1.792, 3.385, 8.432], [3.436, 3.765, 5.046], [4.728, 14.808, 9.861], [4.395, 10.528, 9.532], [0.527, 14.531, 9.679], [0.322, 5.16, 1.896], [4.731, 4.719, 14.209]], "Te": [[9.221, 14.327, 12.356], [4.831, 13.246, 12.808], [5.313, 10.433, 14.871], [2.277, 7.054, 2.689], [11.194, 5.264, 14.383], [9.997, 10.711, 7.198], [14.763, 9.227, 5.402], [2.946, 13.103, 8.425], [7.682, 4.842, 13.796], [14.273, 6.418, 9.353], [11.007, 0.829, 13.869], [4.05, 7.808, 14.398], [9.095, 1.742, 0.606], [0.138, 8.499, 13.085], [2.55, 1.492, 10.664], [10.687, 7.683, 13.143], [4.787, 4.155, 7.818], [14.304, 1.884, 7.871], [1.448, 5.457, 6.135], [0.447, 13.6, 5.203], [8.663, 1.747, 10.001], [7.449, 12.932, 4.507], [2.39, 1.472, 6.42], [5.35, 5.487, 2.116], [13.636, 12.346, 8.529], [1.79, 9.368, 8.818], [5.68, 7.873, 10.075], [2.377, 5.652, 10.889], [4.81, 8.041, 5.597], [1.439, 12.644, 11.703], [13.573, 0.347, 11.662], [1.163, 10.53, 14.652], [13.513, 0.65, 1.909], [11.848, 14.725, 5.564], [13.855, 4.483, 4.81], [9.614, 6.079, 10.536], [1.567, 0.342, 14.713], [11.834, 2.547, 8.919], [10.429, 0.968, 3.188], [6.332, 9.393, 2.111], [7.475, 7.375, 5.021], [13.311, 2.923, 0.339], [4.796, 1.891, 14.799], [10.08, 14.883, 7.674], [9.894, 12.787, 1.249], [13.554, 5.339, 11.839], [9.744, 10.919, 9.94], [3.938, 15.104, 3.321], [2.241, 10.16, 5.93], [7.683, 3.982, 4.84], [1.841, 2.809, 2.599], [11.346, 4.543, 3.266], [6.623, 1.734, 11.879], [10.686, 9.591, 3.825], [5.688, 10.508, 6.958], [8.256, 4.712, 8.413], [3.206, 10.929, 3.229], [10.997, 6.786, 6.64], [12.578, 8.566, 9.387], [13.679, 11.987, 2.161], [1.581, 4.872, 14.406], [6.013, 0.402, 7.293], [13.483, 7.694, 1.103], [6.849, 12.252, 10.995], [8.661, 8.275, 1.055], [6.58, 13.24, 15.071], [7.992, 1.113, 4.605], [4.984, 4.084, 11.309], [12.403, 11.468, 12.506]]}}, "run_times": ["melt and quench on a learned NEP in LAMMPS, and an anneal on PET-MAD-S 1.6, 6 runs (97 to 103 atoms): 599 to 1,339 s each on 4 vCPUs (AMD EPYC, Intel Xeon).", "r²SCAN+rVV10 relaxation in VASP, 6 runs (97 to 103 atoms): 1,219 to 2,333 s each on 16 vCPUs (AMD EPYC, Intel Xeon).", "a step, with no result, 4 runs: 64 to 6,261 s each on 16 vCPUs (AMD EPYC, Intel Xeon).", "r²SCAN+rVV10 elastic constants in VASP, 6 runs (97 to 103 atoms): 1,023 to 2,015 s each on 16 vCPUs (AMD EPYC, Intel Xeon).", "HSE06 levels in VASP, 4 runs (97 to 103 atoms): 208 to 339 s each on 16 vCPUs (AMD EPYC, Intel Xeon).", "r²SCAN optical spectrum in VASP, 4 runs (97 to 103 atoms): 397 to 529 s each on 16 vCPUs (AMD EPYC, Intel Xeon)."]}